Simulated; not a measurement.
{"formula": "Sr3Sc2O5Cl2", "space_group": "I4/mmm", "property": "effective masses", "method": {"name": "r²SCAN without spin–orbit coupling or phonons, as the bare bands' conductivity masses, averaged over each edge's carriers at 300 K", "program": "The DFT code and BoltzTraP2 26.3.1", "known_error": "In our tests against HSE06 with spin–orbit coupling, r²SCAN's mean masses were 8% off for the electrons of 12 semiconductors and 13% off for the holes of nine, which were mostly too light."}, "notes": ["A carrier's mass is the harmonic mean over directions.", "The distance to the next band is the least at one k-point, among the states within 0.1 eV of the edge.", "Values are capped at 50 mₑ. A heavier mass is only rough, and the interpolation's noise can make it far too light.", "Coordinates of k are in the reciprocal axes of the conventional cell.", "The remaining notes are on the crystal's structure and ground state.", "The gap in r²SCAN is typically 20 to 30% too narrow, by our tests."], "structure": {"cell": {"a": 4.109, "c": 23.638}, "sites": [["Sr", "2a", 0, 0, 0], ["Sr", "4e", 0, 0, 0.1585], ["Sc", "4e", 0, 0, 0.4167], ["O", "2b", 0, 0, 0.5], ["O", "8g", 0, 0.5, 0.0942], ["Cl", "4e", 0, 0, 0.2948]], "relaxed_in": "r²SCAN", "starting_structure": "a calculated one, made by putting other elements into a structure from the Materials Project or the Crystallography Open Database and relaxing it with the learned potential PET-OMat"}, "values": {"electron_mass_mₑ": 0.85, "electron_masses_by_direction_mₑ": {"in the ab plane": 0.57, "along c": "over 50"}, "electron_density_of_states_mass_mₑ": 1.5, "effective_density_of_conduction_states_at_300_K_per_cm3": 4.6e+19, "conduction_bottom_at": "Γ", "distance_to_the_next_conduction_band_eV": 0.11, "hole_mass_mₑ": 1.8, "hole_masses_by_direction_mₑ": {"in the ab plane": 1.2, "along c": "over 50"}, "hole_density_of_states_mass_mₑ": 3.5, "effective_density_of_valence_states_at_300_K_per_cm3": 1.7e+20, "valence_top_at": "zone-boundary point k = (0.5, 0.5, 0.5)", "distance_to_the_next_valence_band_eV": 0.01}, "ground_state": {"method": "r²SCAN", "program": "dft", "energy_above_hull_meV_per_atom": 0, "magnetic_order": "none"}, "notes_on_the_results": {"notes": ["Electrons, whose edge lies at Γ: 0.57 mₑ in the ab plane and 260 along c, with a harmonic mean of 0.85. Their density-of-states mass, with all bands and valleys, is 1.50 mₑ. At the edge's own wavevector, the next band lies 0.23 eV higher. Among the states within 0.1 eV of the edge, that vertical distance falls to about 0.11 eV.", "Holes, whose edge lies at the zone-boundary point k = (0.5, 0.5, 0.5): 1.22 mₑ in the ab plane and over 100000 along c, with a harmonic mean of 1.83. Their density-of-states mass, with all bands and valleys, is 3.52 mₑ. At the edge's own wavevector, the next band lies 0.02 eV lower. Among the states within 0.1 eV of the edge, that vertical distance falls to about 0.01 eV."]}, "run_times": {"this_property": ["r²SCAN single point with band energies, 3 runs (12 atoms, 49 k-points): from 8 s (bands at 1 k-point) to 14 s (bands at 35 k-points) on 4 vCPUs (Intel Xeon), summing to 32 s.", "r²SCAN single point with band energies, 4 runs (12 atoms, 49 k-points): from 7 s (bands at 320 k-points) to 16 s (bands at 123 k-points) on 16 vCPUs, summing to 44 s.", "BoltzTraP2, band interpolation and Boltzmann transport (12 atoms, 9 bands, 305 irreducible k-points): 12 s on 4 vCPUs (AMD EPYC).", "Together these used 15 vCPU-minutes."]}}